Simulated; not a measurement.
{"formula": "Pd3Te", "space_group": "Fm-3m", "property": "relaxed structure and formation energy", "method": {"name": "r²SCAN", "program": "our DFT code", "known_error": "On compounds other than oxides and halides in our tests, it missed measured formation enthalpies by 0.06 eV per atom and volumes by 1.6% on average. Its competing phases and elements may have used any of our builds. Put on one zero, their energies agreed within 0.13 meV per atom in nine of ten, but about one magnetic run in fifty ended in another state."}, "notes": ["A learned potential took the relaxation's first steps, and DFT finished it. No distortion of lower symmetry was looked for, except any that an order of spins or orbitals brings, so the crystal may be unstable against one.", "The values with spin–orbit coupling rest on a further run, with no atom moved. All the others leave it out. In our tests on six compounds, our DFT code and VASP differed by 0.01 eV per atom on average in the coupling's effect on the formation energy.", "The hull is built from a list of measured and predicted phases of these elements, in the same method. Most of those were relaxed by a learned potential and then loosely by DFT, which in a few left the potential's cell as it was.", "In our tests the cohesive energies of 22 transition metals missed by 0.4 eV per atom on average, and a compound carries its elements' errors in proportion.", "The states at the Fermi level are averaged over about 0.1 eV.", "A label such as Pd1 counts that element's sites, in the structure's order.", "The formation energy is relative to fcc Pd (ferromagnetic in r²SCAN, unlike the real metal; the moments lower that metal by about 10 meV per Pd atom) and trigonal Te.", "The relaxed crystal is itself among the listed phases, one from the Materials Project."], "values": {"formation_energy_eV_per_atom": -0.217, "energy_above_hull_meV_per_atom": 60, "cohesive_energy_eV_per_atom": 3.86, "band_gap_eV": 0.0, "states_at_fermi_level_per_eV_per_atom": 0.42, "unenhanced_sommerfeld_coefficient_mJ_per_K2_per_mol_of_atoms": 0.98, "density_g_per_cm3": 11.03, "volume_Å3_per_atom": 16.82, "magnetic_order": "none", "formation_energy_with_spin_orbit_eV_per_atom": -0.202, "band_gap_with_spin_orbit_eV": 0.0, "states_at_fermi_level_with_spin_orbit_per_eV_per_atom": 0.42, "dimensions_of_bonding": 3, "is_polar": false, "nearest_neighbours_Å": {"Pd–Pd": 2.8, "Pd–Te": 2.8}, "neighbours": {"Pd1": "8 Pd at 2.80 Å and 6 Te at 3.23 Å", "Pd2": "10 Pd (4 at 2.80 and 6 at 3.23 Å) and 4 Te at 2.80 Å [PdTe₄ tetrahedron]", "Te": "14 Pd (8 at 2.80 and 6 at 3.23 Å)"}, "lowest_mixture_of_other_formulas": [{"formula": "Pd5Te", "space_group": "C2/m", "share_of_atoms": 0.643, "formation_energy_eV_per_atom": -0.208, "structure_is_by_analogy": true}, {"formula": "Pd3Te2", "space_group": "R32", "share_of_atoms": 0.357, "formation_energy_eV_per_atom": -0.398, "structure_is_from": "OQMD"}], "energy_above_that_mixture_meV_per_atom": 60}, "measured": ["Measured on Pd3Te (phase not stated): band gap 0 eV (a metal, no gap)."], "structure": {"cell": {"a": 6.456}, "sites": [["Pd", "4a", 0, 0, 0], ["Pd", "8c", 0.25, 0.25, 0.25], ["Te", "4b", 0.5, 0.5, 0.5]], "relaxed_in": "r²SCAN", "before_relaxation": {"source": "a calculated one from the Alexandria database", "space_group": "Fm-3m", "cell": {"a": 6.503}, "sites": [["Pd", "4a", 0, 0, 0], ["Pd", "8c", 0.25, 0.25, 0.25], ["Te", "4b", 0.5, 0.5, 0.5]]}}, "notes_on_the_results": {"notes": ["Through its 6 Te, Pd1 shares faces with 8 Pd, edges with 12 Pd, and corners with 30 Pd (Pd–Te–Pd 125 to 180°). Through its 4 Te, Pd2 shares faces with 4 Pd, edges with 6 Pd, and corners with 28 Pd (Pd–Te–Pd 109 to 180°).", "Another structure of this formula, one from Alexandria in space group I-4, lies 24 meV per atom below the crystal. That structure has a formation energy of −0.241 eV per atom and 17.4 Å³ per atom, and is listed with 16 atoms in its primitive cell. On its own mesh of k-points, that structure's gap is zero in r²SCAN.", "No lower state came from starting with parallel spins."]}, "run_times": {"relaxation_and_ground_state": ["The learned potential PET-MAD, first guess at the structure, which DFT may not use (4 atoms): 20 s on 4 vCPUs (AMD EPYC).", "Our DFT code, r²SCAN single point, 4 runs (4 atoms): from 5 s (8×8×8 k-mesh, light settings) to 8 s (8×8×8 k-mesh, spin-polarised, light settings) on 4 vCPUs (AMD EPYC), summing to 25 s.", "Our DFT code, r²SCAN relaxation, 2 runs (4 atoms, 5 steps): 6 s (8×8×8 k-mesh) and 15 s (15×15×15 k-mesh) on 4 vCPUs (AMD EPYC).", "Our DFT code, r²SCAN single point with band energies (4 atoms, 9×9×9 k-mesh, bands at 132 k-points): 9 s on 4 vCPUs (AMD EPYC).", "Our DFT code, r²SCAN single point with density of states (4 atoms, 13×13×13 k-mesh): 10 s on 4 vCPUs (AMD EPYC).", "Our DFT code, r²SCAN+SOC single point with density of states (4 atoms, 13×13×13 k-mesh): 9 s on 16 vCPUs (AMD EPYC).", "Together these used 8.1 vCPU-minutes."]}}